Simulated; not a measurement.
{"formula": "SrAu3Sc4O12", "space_group": "Im-3", "property": "plasma frequency and Fermi velocity", "method": {"name": "r²SCAN", "program": "The DFT code and BoltzTraP2 26.3.1", "known_error": "In our tests on 28 metals, its plasma frequencies missed the measured ones by 13% in the median and were mostly too high, most of all in the magnets Fe and FeSn, at 1.7 and 2.6 times the measured."}, "notes": ["BoltzTraP2 interpolated the bands from 148 irreducible k-points. The sums over the Fermi surface are at 300 K, without spin–orbit coupling. The plasma frequency is Drude's, unscreened. All electrons are taken to have one mean free path λ, which isn't calculated. Correlations that make electrons heavier are left out.", "These are the figures of the magnetic order that is given, and can change much with that order.", "The remaining notes are on the crystal's structure and ground state.", "Without a U, r²SCAN can turn an insulating oxide or halide with moments into a metal.", "r²SCAN can give a metal moments that are too large, or that the real one lacks, and can choose the wrong order."], "caution": "The crystal's structure or ground state is in some doubt; see the notes after the results.", "values": {"plasma_frequency_eV": 0.95, "rms_fermi_velocity_1e5_m_per_s": 1.04, "resistivity_times_mean_free_path_1e-16_ohm_m2": 60.2, "spin_polarisation_of_current_percent": -98}, "structure": {"cell": {"a": 7.852}, "sites": [["Sr", "2a", 0, 0, 0], ["Au", "6b", 0, 0.5, 0.5], ["Sc", "8c", 0.25, 0.25, 0.25], ["O", "24g", 0, 0.1691, 0.3085]], "relaxed_in": "r²SCAN", "starting_structure": "a calculated one from the Alexandria database"}, "ground_state": {"method": "r²SCAN", "program": "dft", "energy_above_hull_meV_per_atom": 63, "magnetic_order": "ferromagnetic", "kind_of_order_is_decided_in_this_method": false}, "notes_on_the_results": {"notes": ["The mean plasma frequency is 0.10 eV for the majority spin and 0.95 eV for the minority spin, which add in squares. In these sums the two spins have 0.01 and 0.38 states per eV and atom, with root-mean-square velocities of 0.55 and 1.05 × 10⁵ m/s. With one relaxation time, the current's spin polarisation is 98%, in favour of the minority spin.", "The remaining notes are on the crystal's structure and ground state.", "The magnetic order is undecided, since a rougher run with opposed spins, which are slight within the atomic spheres, ended near or below parallel spins and wasn't followed up.", "The ground state's Fermi level lies about 0.2 eV below a gap of about 2.1 eV, with 1 hole between them for every 20 atoms. A functional without exact exchange, or a high symmetry, can spread out a carrier that the real crystal traps."]}, "run_times": {"this_property": ["r²SCAN single point with band energies, 5 runs (20 atoms, 8×8×8 k-mesh, spin-polarised): from 13 s (bands at 24 k-points) to 47 s (bands at 320 k-points) on 16 vCPUs (AMD EPYC), summing to 2.5 min.", "BoltzTraP2, band interpolation and Boltzmann transport, 3 runs (20 atoms, 13 bands): from 4 s (57 irreducible k-points) to 6 s (148 irreducible k-points) on 4 vCPUs (AMD EPYC), summing to 16 s.", "Together these used 41 vCPU-minutes."]}}